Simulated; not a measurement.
{"formula": "Dy(IO3)3·2H2O", "space_group": "P-1", "property": "relaxed structure and formation energy", "method": {"name": "r²SCAN+rVV10", "program": "our DFT code", "known_error": "On layered crystals in our tests, it missed measured formation enthalpies by 0.08 eV per atom and volumes by 1.9% on average. Its competing phases and elements may have used any of our builds. Put on one zero, their energies agreed within 0.13 meV per atom in nine of ten, but about one magnetic run in fifty ended in another state."}, "notes": ["The values with spin–orbit coupling rest on a further run, with no atom moved. All the others leave it out.", "The hull is built from a list of measured and predicted phases of these elements, in the same method. Most of those were relaxed by a learned potential and then loosely by DFT, which in a few left the potential's cell as it was.", "The formation energy leaves out zero-point energy, which matters with so much hydrogen.", "A label such as H1 counts that element's sites, in the structure's order.", "Dy is calculated as trivalent, with its 4f electrons held in the core, so their moment and levels are left out. Its PAW file is pslibrary's, regenerated with an added f projector that was set by agreement with VASP.", "Holding 4f in the core leaves false steps in formation energy from one lanthanide to the next. In our tests against measurement, and relative to La₂O₃, the sesquioxides in plain r²SCAN are bound too weakly by 0.4 eV for each Pr, 0.25 for Nd and 0.1 for Sm, and too strongly by up to 0.1 for Tb to Er and 0.2 for Tm. Gd's and Lu's, with 4f in the valence, are 0.15 and 0.2 too weak on that scale. The steps are smaller in alloys. The energy above the hull mostly cancels these steps. A frozen 4f shell overstates the lanthanides' contraction. In our r²SCAN tests against measured cells, insulators' volumes were typically 2% too large with Pr or Nd and 1 to 2% too small with Dy to Tm, against 0.5% too large with Y, La or Lu.", "The gap in r²SCAN+rVV10 is usually too narrow, but the 4f levels that are left out, above all Pr's and Tb's, can really lie inside a wide gap, and make the real one narrower still.", "Its values with spin–orbit coupling are our DFT code's without it, plus the changes that VASP finds in r²SCAN, since our DFT code can't add it with our PAW files that hold 4f electrons in the core."], "values": {"formation_energy_eV_per_atom": -1.119, "energy_above_hull_meV_per_atom": 0, "band_gap_eV": 4.12, "gap_is_direct": true, "least_direct_gap_eV": 4.12, "density_g_per_cm3": 5.16, "volume_Å3_per_atom": 12.26, "magnetic_order_without_4f_moments": "none", "formation_energy_with_spin_orbit_eV_per_atom": -1.11, "band_gap_with_spin_orbit_eV": 4.08, "least_direct_gap_with_spin_orbit_eV": 4.08, "dimensions_of_bonding": 2, "is_polar": false, "nearest_neighbours_Å": {"H–O": 0.97, "I–O": 1.8, "Dy–O": 2.33}, "neighbours": {"Dy": "8 O at 2.33 to 2.40 Å", "H1, H3 and H4": "1 O at 0.98 Å, facing 1 O at 1.75 to 1.84 Å (O–H···O 159 to 172°)", "H2": "1 O at 0.97 Å, facing 1 O at 2.23 Å (O–H···O 162°)", "I1, I2 and I3": "3 O at 1.80 to 1.83 Å [IO₃ trigonal pyramid]", "O1, O2, O3, O4, O6, O8 and O11": "1 I at 1.82 to 1.83 Å and 1 Dy at 2.33 to 2.40 Å", "O5": "2 H at 0.97 and 0.98 Å (106° apart) and 1 Dy at 2.37 Å", "O7": "2 H at 0.98 Å (105° apart)", "O9": "1 I at 1.83 Å", "O10": "1 H at 1.75 Å (bonded to another atom) and 1 I at 1.80 Å"}, "lowest_mixture_of_other_formulas": [{"formula": "DyI3O9", "space_group": "P2_1/c", "share_of_atoms": 0.684, "formation_energy_eV_per_atom": -1.136, "structure_is_from": "the Materials Project"}, {"formula": "H2O", "space_group": "R-3", "share_of_atoms": 0.316, "formation_energy_eV_per_atom": -1.067, "structure_is_from": "the Materials Project"}], "energy_above_that_mixture_meV_per_atom": -4}, "measured": ["Measured at an unlisted temperature: a = 7.160 Å, b = 7.429 Å, c = 10.644 Å, α = 95.16°, β = 104.86° and γ = 110.08° (Chai et al., Acta Crystallographica E, 2009; COD 2222569). The relaxed volume is 7.6% smaller. In the measured cell, the relaxed fractional coordinates put every atom but H within 0.13 Å of its measured place, and every H within 0.88 Å. A measured place of H is often rough, above all where it was found with X-rays, which hardly see H and put it too near the atom that it is bonded to.", "Measured: volume 13.26 Å³/atom (293 K, diffraction)."], "structure": {"cell": {"a": 6.974, "b": 7.093, "c": 10.473, "alpha": 94.04, "beta": 104.65, "gamma": 109.47}, "sites": [["Dy", "2i", 0.1129, 0.4136, 0.2889], ["H", "2i", 0.1208, 0.2565, 0.9011], ["H", "2i", 0.18, 0.0234, 0.3133], ["H", "2i", 0.1958, 0.0732, 0.893], ["H", "2i", 0.2906, 0.0902, 0.2031], ["I", "2i", 0.2804, 0.7276, 0.0373], ["I", "2i", 0.2793, 0.3542, 0.6677], ["I", "2i", 0.3117, 0.8506, 0.5708], ["O", "2i", 0.0851, 0.63, 0.128], ["O", "2i", 0.0909, 0.8573, 0.6308], ["O", "2i", 0.1038, 0.8066, 0.9115], ["O", "2i", 0.1492, 0.7387, 0.3979], ["O", "2i", 0.227, 0.136, 0.267], ["O", "2i", 0.2242, 0.5596, 0.7488], ["O", "2i", 0.2419, 0.2203, 0.8945], ["O", "2i", 0.2886, 0.4666, 0.5166], ["O", "2i", 0.3935, 0.1134, 0.5425], ["O", "2i", 0.4394, 0.9716, 0.1402], ["O", "2i", 0.4368, 0.5487, 0.2435]], "relaxed_in": "r²SCAN+rVV10", "before_relaxation": {"source": "a measured one from the Crystallography Open Database", "space_group": "P-1", "cell": {"a": 7.16, "b": 7.429, "c": 10.644, "alpha": 95.16, "beta": 104.86, "gamma": 110.08}, "sites": [["Dy", "2i", 0.1149, 0.4166, 0.289], ["H", "2i", 0.144, 0.2275, 0.912], ["H", "2i", 0.198, 0.072, 0.321], ["H", "2i", 0.225, 0.103, 0.8811], ["H", "2i", 0.346, 0.1723, 0.279], ["I", "2i", 0.2785, 0.7313, 0.0437], ["I", "2i", 0.2811, 0.3655, 0.6683], ["I", "2i", 0.3089, 0.8585, 0.573], ["O", "2i", 0.0908, 0.629, 0.1301], ["O", "2i", 0.0966, 0.855, 0.6365], ["O", "2i", 0.1065, 0.8014, 0.9187], ["O", "2i", 0.1496, 0.7289, 0.4071], ["O", "2i", 0.2235, 0.1389, 0.2681], ["O", "2i", 0.2291, 0.5595, 0.7502], ["O", "2i", 0.2419, 0.2163, 0.8943], ["O", "2i", 0.294, 0.465, 0.5209], ["O", "2i", 0.3778, 0.1033, 0.538], ["O", "2i", 0.4335, 0.9648, 0.1485], ["O", "2i", 0.4444, 0.551, 0.2445]]}}, "notes_on_the_results": {"notes": ["DFT reaches this structure both by itself and after a learned potential has taken the relaxation's first steps. No distortion of lower symmetry was looked for, except any that an order of spins or orbitals brings, so the crystal may be unstable against one.", "Its volume ends 8% smaller than in the measured structure from which it began. The calculation leaves out thermal and zero-point expansion.", "Through its 8 O, Dy shares corners with 7 I. Through their 3 O, I1 and I3 each share corners with 2 Dy. Through its 3 O, I2 shares corners with 3 Dy.", "The strongest bonds, judged by their lengths, form layers and separate H₂O groups, and the shortest contact between those is H–O at 1.75 Å. That joins two of one kind of part, and not parts of different kinds. Between atoms other than H it is I–O at 2.53 Å.", "The formation energy is relative to hcp Dy (taken without spin, though weak 5d moments would lower that metal by about 20 meV per atom in r²SCAN with 4f frozen), H₂ molecules, solid I₂ and O₂ molecules.", "No moments survive from a start with parallel spins.", "The band gap is direct, at the zone-boundary point k = (0.5, 0, 0). The valence bands are as high at a point near k = (0.57, −0.24, 0), to within 0.01 eV. Here k is in the reciprocal axes of the conventional cell.", "In VASP's r²SCAN, the gap with spin–orbit coupling is 4.07 eV, against 4.12 eV without it."]}, "run_times": {"relaxation_and_ground_state": ["The learned potential PET-OMat, first guess at the structure, which DFT may not use (38 atoms): 19 s on 4 vCPUs (AMD EPYC).", "Our DFT code, r²SCAN+rVV10 single point, 2 runs (38 atoms, 18 k-points, spin-polarised): 13 to 14 s each on 16 vCPUs (AMD EPYC).", "Our DFT code, r²SCAN+rVV10 relaxation, 4 runs (38 atoms): from 12 s (24 k-points, 2 steps) to 35 s (90 k-points, 2 steps) on 16 vCPUs (AMD EPYC), summing to 1.7 min.", "Our DFT code, r²SCAN+rVV10 single point with band energies, 3 runs (38 atoms, 24 k-points): from 19 s (bands at 25 k-points) to 30 s (bands at 92 k-points) on 16 vCPUs (AMD EPYC), summing to 68 s."]}}